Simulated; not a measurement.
{"material": "amorphous In₉₀Si₁₀ oxide", "family": "amorphous oxide semiconductors", "design": {"base": "In", "second": "Si", "second_percent": 10, "third": null, "third_percent": 0, "fourth": null, "fourth_percent": 0}, "nominal_atomic_percent": {"In": 35.29, "O": 60.78, "Si": 3.92}, "method": "One cell of this glass, which learned potentials quenched from the melt and DFT then relaxed. One cell's values scatter about the glass's. Springs kept the hot anions from pairing. So fast a quench leaves more disorder than a real glass has, and the composition may really crystallise or unmix. VASP then calculated the cells in r²SCAN+rVV10 at one k-point, without spin. A cell counts as relaxed if no force is over 0.15 eV/Å. A learned potential proposes how the ions follow a strain or a field, and directions in which it slides are pinned. That can leave one cell's modulus a fifth too high. The moduli are Voigt's averages, an upper bound. Neighbours are counted within 1.32 times the cation's usual distance to its three nearest anions, and their means are over the cations. The mean bond length averages each kind of bond's median. The formation energy is from the elements' crystals and molecules, whose runs had their own cutoff and k-meshes, with no correction. The electrons' responses are plain r²SCAN's. ε∞ is from our DFT code, by perturbation theory on a 3×3×3 mesh, with the cells as VASP had relaxed them. The ions' part of κ is VASP's, with Born charges from a finite field at one k-point. The spectrum is VASP's, of independent electrons on a 3×3×3 mesh, with the empty bands raised by HSE06's shift. Tauc's line is fitted where α is 30,000 to 200,000 per cm, and no gap is given where it ends well below the cells' lowest transitions. The index is at 633 nm, from our DFT code's ε∞, with that spectrum's dispersion.", "check_against_measurements": {"summary": "Against measurements on dense films and bulk glasses of oxides and oxynitrides, this method's mean error, and its root-mean-square error in a change, were: density 1% low and 5% (45 cases); Young's modulus 18% low and 21% (29 cases); index 1% high and 3% (34 cases); dielectric constant κ 3% low and 37% (76 cases); Tauc gap 13% low and 23% (31 cases, and 1 with no value). Over amorphous materials of all sorts, they were 1% high and 2% for 50 bond lengths, and 1% high and 13% for 53 coordination numbers. No formation energy or thermal conductivity was compared. Those cases had ε∞ from VASP's finite field at one k-point, so the index and κ with our DFT code's ε∞ haven't been compared with measurements.", "properties": {"density": {"bar": "met", "least_change_taken_as_resolved": "12%"}, "Young's modulus": {"bar": "missed, with an error in a change of 21% (23% among films), against a bar of 11% and 64% for predicting no change", "least_change_taken_as_resolved": "26%"}, "refractive index": {"bar": "missed, with an error in a change of 4.1% among films, against a bar of 3.5% and 19% for predicting no change", "least_change_taken_as_resolved": "7%"}, "dielectric constant κ": {"bar": "missed, with an error in a change of 37% (45% among films), against a bar of 15% and 90% for predicting no change", "least_change_taken_as_resolved": "57%"}, "mean bond length": {"bar": "missed, with an error in a change of 2.7% among films, against a bar of 2% and 22% for predicting no change", "least_change_taken_as_resolved": "4%"}, "mean coordination number": {"bar": "missed, with an error in a change of 13% (15% among films), against a bar of 10% and 69% for predicting no change", "least_change_taken_as_resolved": "17%"}}}, "atoms_in_the_cell": {"In": 36, "O": 62, "Si": 4}, "density_g_per_cm3": 6.573, "mean_coordination": 5.6, "mean_bond_length_angstrom": 2.122, "formation_energy_ev_per_atom": -1.935, "static_dielectric_constant": 17.377, "refractive_index": 2.123, "electronic_dielectric_constant": 4.271, "hse06_gap_between_levels_at_gamma_ev": 2.414, "failures": ["It gave no elastic constants. They came out unstable, which this method's noise can cause."], "structure_from_the_learned_potential": {"cubic_cell_side_angstrom": 10.984, "positions_angstrom": {"In": [[0.005, 2.156, 0.429], [10.19, 10.198, 10.159], [0.924, 7.626, 4.48], [2.854, 8.568, 1.693], [1.03, 7.117, 9.854], [6.531, 0.312, 5.067], [4.193, 5.973, 0.096], [0.616, 4.184, 6.163], [6.352, 6.512, 6.293], [4.609, 8.3, 8.835], [2.488, 6.727, 6.947], [7.818, 10.001, 7.687], [3.718, 2.679, 0.956], [7.585, 3.548, 7.1], [2.401, 1.26, 6.281], [7.98, 1.91, 10.264], [1.042, 2.989, 3.21], [2.385, 10.736, 9.612], [10.541, 1.631, 8.134], [6.35, 7.625, 2.68], [8.672, 8.871, 4.789], [9.178, 5.574, 4.061], [0.958, 5.447, 1.392], [3.632, 5.773, 3.665], [9.479, 6.843, 7.311], [6.045, 2.987, 3.529], [7.917, 10.79, 1.765], [9.902, 8.024, 1.792], [7.379, 7.667, 10.407], [5.245, 10.46, 0.236], [5.069, 1.201, 8.296], [9.074, 1.917, 4.745], [9.595, 4.914, 10.383], [0.315, 10.667, 3.181], [4.536, 8.832, 5.01], [2.272, 4.175, 8.921]], "O": [[7.355, 1.198, 3.287], [6.424, 9.363, 9.341], [8.334, 7.32, 3.252], [0.661, 0.856, 9.861], [0.464, 5.832, 7.523], [4.324, 1.835, 2.839], [3.871, 10.388, 2.059], [2.549, 4.455, 2.402], [9.789, 2.932, 9.693], [10.389, 3.97, 4.453], [10.961, 9.545, 4.969], [10.422, 6.663, 0.273], [3.69, 4.078, 10.409], [1.613, 8.599, 6.599], [0.833, 9.189, 1.855], [8.941, 0.331, 8.858], [5.588, 6.751, 9.803], [2.28, 6.88, 0.599], [1.807, 1.917, 1.458], [10.624, 3.863, 1.53], [7.625, 4.408, 2.975], [0.623, 0.163, 6.932], [2.892, 8.178, 3.837], [4.579, 4.126, 4.725], [10.001, 7.161, 5.321], [7.102, 6.238, 1.09], [7.035, 2.495, 5.374], [4.449, 6.945, 1.955], [1.846, 2.862, 5.107], [8.543, 10.854, 5.688], [7.677, 8.087, 6.711], [2.913, 6.769, 8.969], [3.162, 4.681, 7.067], [3.316, 0.058, 7.792], [0.004, 6.556, 2.927], [10.066, 9.018, 7.525], [9.312, 9.774, 2.915], [10.485, 1.517, 3.324], [0.844, 4.913, 10.17], [9.549, 2.753, 6.693], [6.767, 2.402, 8.641], [8.179, 5.367, 6.154], [7.893, 3.901, 0.268], [5.714, 4.655, 7.056], [6.036, 10.832, 7.032], [8.9, 8.936, 0.146], [6.499, 9.254, 4.27], [4.296, 2.366, 6.708], [9.454, 0.738, 0.584], [2.145, 0.433, 3.937], [5.532, 4.021, 1.608], [6.647, 0.941, 0.506], [5.379, 6.797, 4.453], [4.05, 1.102, 10.304], [0.92, 9.154, 9.69], [3.671, 9.255, 10.506], [8.597, 6.318, 9.136], [1.319, 2.766, 7.738], [4.434, 10.956, 4.697], [6.521, 9.145, 1.267], [4.507, 7.746, 6.816], [1.99, 5.908, 5.068]], "Si": [[4.423, 3.937, 6.344], [7.06, 4.65, 1.434], [3.642, 0.421, 3.317], [0.313, 9.581, 6.606]]}}, "structure_relaxed_by_dft": {"cubic_cell_side_angstrom": 10.979, "positions_angstrom": {"In": [[0.007, 2.165, 0.423], [10.191, 10.196, 10.161], [0.923, 7.628, 4.455], [2.855, 8.561, 1.666], [1.029, 7.106, 9.837], [6.518, 0.322, 5.075], [4.206, 5.946, 0.106], [0.659, 4.199, 6.153], [6.347, 6.516, 6.286], [4.596, 8.292, 8.839], [2.492, 6.734, 6.945], [7.813, 10.0, 7.684], [3.709, 2.669, 0.959], [7.575, 3.556, 7.117], [2.416, 1.247, 6.263], [7.973, 1.906, 10.256], [1.039, 2.975, 3.209], [2.383, 10.73, 9.614], [10.539, 1.635, 8.121], [6.346, 7.629, 2.683], [8.666, 8.875, 4.785], [9.179, 5.566, 4.069], [0.962, 5.434, 1.387], [3.632, 5.765, 3.653], [9.476, 6.838, 7.303], [6.039, 2.996, 3.536], [7.91, 10.806, 1.78], [9.883, 8.008, 1.777], [7.37, 7.668, 10.402], [5.251, 10.448, 0.232], [5.064, 1.19, 8.303], [9.066, 1.936, 4.758], [9.583, 4.913, 10.35], [0.3, 10.663, 3.153], [4.515, 8.835, 5.009], [2.275, 4.154, 8.92]], "O": [[7.34, 1.21, 3.292], [6.406, 9.369, 9.343], [8.324, 7.311, 3.266], [0.664, 0.864, 9.851], [0.47, 5.846, 7.549], [4.323, 1.837, 2.839], [3.884, 10.375, 2.066], [2.566, 4.441, 2.387], [9.777, 2.93, 9.682], [10.392, 3.967, 4.469], [10.945, 9.544, 4.955], [10.413, 6.648, 0.257], [3.7, 4.058, 10.4], [1.627, 8.604, 6.568], [0.827, 9.177, 1.836], [8.936, 0.33, 8.857], [5.587, 6.746, 9.802], [2.281, 6.861, 0.588], [1.805, 1.888, 1.457], [10.633, 3.842, 1.57], [7.63, 4.404, 2.978], [0.626, 0.172, 6.913], [2.888, 8.171, 3.816], [4.583, 4.133, 4.727], [10.012, 7.149, 5.32], [7.123, 6.247, 1.093], [7.019, 2.506, 5.387], [4.454, 6.945, 1.946], [1.869, 2.858, 5.092], [8.535, 10.854, 5.688], [7.678, 8.087, 6.711], [2.92, 6.773, 8.965], [3.149, 4.685, 7.06], [3.31, 0.044, 7.79], [10.976, 6.548, 2.912], [10.069, 9.013, 7.515], [9.302, 9.759, 2.903], [10.469, 1.513, 3.342], [0.846, 4.874, 10.179], [9.525, 2.752, 6.701], [6.752, 2.403, 8.646], [8.17, 5.37, 6.151], [7.898, 3.898, 0.269], [5.703, 4.667, 7.068], [6.028, 10.825, 7.035], [8.9, 8.919, 0.125], [6.485, 9.26, 4.269], [4.291, 2.369, 6.725], [9.46, 0.733, 0.598], [2.13, 0.427, 3.923], [5.529, 4.047, 1.607], [6.64, 0.946, 0.507], [5.37, 6.798, 4.453], [4.042, 1.097, 10.305], [0.925, 9.148, 9.676], [3.663, 9.242, 10.519], [8.578, 6.31, 9.116], [1.323, 2.761, 7.722], [4.412, 10.965, 4.712], [6.532, 9.147, 1.271], [4.506, 7.748, 6.815], [1.984, 5.906, 5.064]], "Si": [[4.42, 3.938, 6.348], [7.069, 4.656, 1.435], [3.634, 0.423, 3.315], [0.318, 9.583, 6.591]]}}, "run_times": ["r²SCAN response to a field in our DFT code, 4 runs (102 atoms): 27 to 30 s each on one H100."]}